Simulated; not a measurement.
{"formula": "Sr3Cu4Au2", "space_group": "C2/m", "property": "optical response and colour of a metal", "method": {"name": "r²SCAN", "program": "dft", "known_error": "In our tests on 21 metals, its reflectance near 633 nm missed the measured one by 4 percentage points in the median, but by 19 to 28 in copper, TiN and AuAl₂, and in an earlier test by 38 in VN."}, "notes": ["The spectrum is that of independent particles, without local fields or spin–orbit coupling. The free electrons' damping isn't calculated, but taken as 0.1 eV. The transitions between bands are smeared by 0.1 eV, and their lifetimes, which would smooth peaks and dips, are left out.", "A reflectance is a flat surface's at normal incidence, and the colour is that of its mirror reflection in daylight. They and ε are means over polarisations. The film is free-standing and has that mean ε, and the sunlight is AM1.5G. The sphere is far smaller than the wavelength, and a value for a range is a mean over photon energy.", "r²SCAN puts the filled d bands of Cu and Au too high, so any transitions from them begin too low, in a true metal by some tenths of an eV.", "The lowest plasmon is taken as the first energy at which ε₁ rises through zero with an ε₂ under 2, or under 5 if that zero is sharp. The strongest peak of energy loss can lie far higher."], "values": {"unscreened_plasma_energy_of_free_electrons_eV": 5.03, "least_unscreened_plasma_energy_over_polarisations_eV": 4.03, "polarisation_of_plasmon_and_onset": "in the direction in which the crystal conducts best", "lowest_plasmon_eV": 7.5, "interband_onset_eV": null, "reflectance_percent": {"450 nm": 48, "550 nm": 47, "633 nm": 51, "650 nm": 51}, "permittivity_at_633_nm": {"ε1": -4.3, "ε2": 11}, "interband_ε2": {"0.5 eV": 40, "0.75 eV": 20, "1 eV": 9.2, "1.25 eV": 9.7, "1.5 eV": 14, "2 eV": 9.8, "3 eV": 8.0, "5 eV": 3.2}, "plasmonic_quality_−ε1/ε2_at_633_nm": 0.41, "colour_CIELAB": {"L*": 75, "a*": 3, "b*": 0, "C*": 3}, "sunlight_absorbed_by_an_opaque_piece_percent": 41, "daylight_through_a_10_nm_film_percent": 41, "width_of_hyperbolic_range_eV": 0.0, "absorption_of_a_small_sphere_in_water_um2_per_um3": {"400 to 700 nm": 24, "700 to 1350 nm": 11}, "mean_interband_ε2_from_800_to_2500_nm": 17}, "structure": {"cell": {"a": 11.318, "b": 4.369, "c": 8.685, "beta": 103.59}, "sites": [["Sr", "2a", 0, 0, 0], ["Sr", "4i", 0.3337, 0, 0.3329], ["Cu", "4i", 0.0522, 0, 0.3947], ["Cu", "4i", 0.2736, 0, 0.9511], ["Au", "4i", 0.3873, 0, 0.7242]], "relaxed_in": "r²SCAN", "starting_structure": "a calculated one from the Alexandria database"}, "ground_state": {"method": "r²SCAN", "program": "dft", "energy_above_hull_meV_per_atom": 61, "magnetic_order": "none"}, "notes_on_the_results": {"notes": ["The free electrons' plasma energy is 5.03 eV (5.5 at 30° from c, 5.4 along b and 4.0 at 44° from a). The plasmon is given for light polarised in the direction in which the crystal conducts best. With the transitions between bands, the lowest plasmon lies at 7.50 eV, where that polarisation's ε₁ rises through zero and ε₂, with the free electrons' part, is 1.4.", "Up to 8 eV, the mean ε₂ of the transitions between bands has a local peak of 15 at 1.5 eV. For light polarised in the direction in which the crystal conducts best, the ε₂ of the transitions between bands is already over 1 at 0.3 eV, the lowest energy that is looked at, so no onset is given. A clear window, in which it stays under 1 just above the plasmon, is looked for only where the plasmon lies under 5 eV.", "At 633 nm, by axis, ε is −9.2 + 13i at 29° from c, −6.4 + 12i along b and 2.7 + 6.5i at 42° from a. Depending on the polarisation, the reflectance runs from 29 to 64%, a contrast of 35 points.", "Between 0.5 and 5 eV, a small sphere of it in water absorbs with its most prominent peak at 4.92 eV, where its cross-section for each volume is 130 μm² per μm³ and ε is −2.3 + 2.4i for the polarisation that absorbs most. The sphere's plasmon needs ε₁ near −3.5 and a small ε₂.", "From 1.61 eV to 5.70 eV, ε₁ is negative for one polarisation and positive for another, and that is the widest of several such stretches. But to count as hyperbolic it has to be larger in size than ε₂ in both, and no such range is 0.05 eV wide. Within that stretch it comes nearest at 2.15 eV, where ε is −6.5 + 10i at 29° from c and 3.8 + 5.9i at 42° from a."]}, "run_times": {"this_property": ["r²SCAN single point with independent-particle optics (9 atoms, 300 k-points, 148 bands, k·p interpolation between the k-points): 3.0 min on 4 vCPUs (AMD EPYC)."]}}